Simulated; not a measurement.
{"formula": "Mn2Pd5Sn", "space_group": "Pbam", "property": "magnetic ground state among collinear orders", "method": {"name": "r²SCAN", "program": "dft", "known_error": "On metals of V to Ni other than oxides and halides in our tests, it told rightly whether a magnet has a net moment or is an antiferromagnet in 82 of 96, made strong magnets' net moments 14% too large on average, and gave moments to 13 of 22 that have no magnetic order. Its competing phases and elements may have used any of our builds. Put on one zero, their energies agreed within 0.13 meV per atom in nine of ten, but about one magnetic run in fifty ended in another state."}, "notes": ["The moments are spins alone, and a site's is that within a sphere whose radius is about 0.4 of its atom's shortest bond.", "A label such as Pd2 counts that element's sites, in the structure's order.", "The values with spin–orbit coupling rest on a further run, with no atom moved and the spins started along c. All the others leave it out.", "Plain r²SCAN's moments in the antiferromagnetic metals that we tested were about right where the measured ones are large, but 1 to 2 μB too high where those are about 2 μB or less. Plain r²SCAN also gives moments, small or large, to many metals that have no magnetic order."], "caution": "Some of these results are doubtful; see the notes after them.", "values": {"magnetic_order": "antiferromagnetic", "kind_of_order_is_decided_in_this_method": true, "net_moment_μB_per_formula_unit": 0.0, "site_moments_μB": {"Mn": [4.24, -4.24], "Pd2": [0.08, -0.08], "Pd3": [0.16, -0.16]}, "with_spin_orbit": {"sizes_of_spin_moments_μB": {"Mn": 4.24, "Pd": {"from": 0.0, "to": 0.16}}}, "without_it_on_the_same_k_points": {"sizes_of_spin_moments_μB": {"Mn": 4.24, "Pd": {"from": 0.0, "to": 0.16}}}, "list_of_orders": [{"order": "the ground state's order (spins opposed in none of the Mn–Mn pairs at 3.67 Å, all at 3.72 Å and none at 4.12 Å)", "energy_meV_per_magnetic_atom": -4.5}, {"order": "spins opposed in half of the Mn–Mn pairs at 3.67 Å, all at 3.72 Å and none at 4.12 Å", "energy_meV_per_magnetic_atom": -2.5}, {"order": "spins opposed in none of the Mn–Mn pairs at 3.67 Å, none at 3.72 Å and all at 4.12 Å", "energy_meV_per_magnetic_atom": -0.6}, {"order": "spins opposed in half of the Mn–Mn pairs at 3.67 Å, none at 3.72 Å and all at 4.12 Å", "energy_meV_per_magnetic_atom": -0.3}, {"order": "parallel spins", "energy_meV_per_magnetic_atom": 0}, {"order": "spins opposed in all of the Mn–Mn pairs at 3.67 Å, none at 3.72 Å and none at 4.12 Å", "energy_meV_per_magnetic_atom": 1.4}]}, "structure": {"cell": {"a": 5.53, "b": 10.953, "c": 4.114}, "sites": [["Mn", "4g", 0.1915, 0.1394, 0], ["Pd", "2b", 0, 0, 0.5], ["Pd", "4g", 0.2076, 0.3842, 0], ["Pd", "4h", 0.0551, 0.7463, 0.5], ["Sn", "2d", 0, 0.5, 0.5]], "relaxed_in": "r²SCAN", "starting_structure": "a calculated one from the Alexandria database"}, "ground_state": {"method": "r²SCAN", "program": "dft", "energy_above_hull_meV_per_atom": 3}, "notes_on_the_results": {"notes": ["By their coarse meshes of k-points, the list's energies can be several meV off.", "Spins are parallel out to 3.68 Å, and opposed in all of the Mn–Mn pairs at 3.72 Å and in none at 4.11 Å. The spins form (010) layers 2.4 to 3.1 Å apart, two up and two down.", "This is the lowest state found from 13 collinear starts. The list's distances and energies, per Mn, are from rougher runs with fewer k-points, on the structure relaxed from parallel spins. With the two compared states relaxed and with the full k-points, this state lies 4.7 meV per Mn below parallel spins. The list leaves out further states, from +2.8 up."]}}